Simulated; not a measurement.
{"formula": "MnSnVSe3", "space_group": "Cmcm", "property": "band gap", "method": {"name": "HSE06, without phonons or spin–orbit coupling", "program": "dft", "known_error": "In our tests HSE06 left no gap in two magnets that are measured to have one of about 1 eV or more."}, "notes": ["The calculation keeps the crystal's symmetry, so it could miss a gap that needs orbitals or charges to order, or atoms to pair.", "The remaining notes are on the crystal's structure and ground state.", "A non-collinear magnetic order, of which none was calculated, may be lower.", "Without a U, r²SCAN can turn an insulating sulfide or selenide with moments into a metal, as r²SCAN did GaV₄S₈ in our tests, though most such metals had no gap in HSE06 either.", "r²SCAN can give a metal moments that are too large, or that the real one lacks, and can choose the wrong order."], "caution": "The crystal's structure or ground state is in some doubt; see the notes after the results.", "structure": {"cell": {"a": 3.683, "b": 15.461, "c": 9.744}, "sites": [["Mn", "4c", 0, 0.3561, 0.25], ["Sn", "4c", 0, 0.7156, 0.25], ["V", "4a", 0, 0, 0], ["Se", "4c", 0, -0.0338, 0.25], ["Se", "8f", 0, 0.3803, -0.025]], "relaxed_in": "r²SCAN", "starting_structure": "a calculated one from the Alexandria database"}, "values": {"band_gap_eV": 0.0}, "ground_state": {"method": "r²SCAN", "program": "dft", "energy_above_hull_meV_per_atom": 156, "band_gap_eV": 0.0, "band_gap_with_spin_orbit_eV": 0.0, "magnetic_order": "antiferromagnetic"}, "notes_on_the_results": {"notes": ["The remaining notes are on the crystal's structure and ground state.", "The crystal's relaxation moved far from the starting structure.", "In its magnetic order, a distortion strains the crystal by up to 0.9% and shifts atoms by up to 0.04 Å, which is averaged out in the structure that is given."]}, "run_times": {"this_property": ["HSE06 single point with band energies, 2 runs (24 atoms, 36 k-points, bands at 12 k-points, spin-polarised): 3.5 min each on 32 vCPUs (Intel Xeon).", "PBEsol+U single point, 2 runs (24 atoms, 6 k-points, spin-polarised): 11 to 14 s each on 4 vCPUs (Intel Xeon).", "PBEsol+U search for the lowest filling of the orbitals (24 atoms, 6 k-points, spin-polarised, light settings): 16 s on 4 vCPUs (Intel Xeon).", "Together these used 3.8 vCPU-hours."]}}